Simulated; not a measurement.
{"subject": "β-Ga₂O₃ with Ta on 1.67% of the Ga sites (6.3×10²⁰ cm⁻³)", "series": ["Dopants on 1.67% of the Ga sites of β-Ga₂O₃ (6.3×10²⁰ cm⁻³)", "Ta on Ga in β-Ga₂O₃"], "host": {"name": "β-Ga₂O₃", "space_group": "C2/m", "conventional_vectors_ang": {"a": [12.256, 0.0, 0.005], "b": [0.0, 3.04, 0.0], "c": [-1.389, 0.0, 5.641]}, "about": "Its lattice was relaxed beforehand in our DFT code, with r²SCAN.", "conduction_edge_at": "Γ", "valence_edge_at": "a point 0.70 Å⁻¹ from Γ"}, "cell": {"about": "One neutral dopant in a periodic cell with the undoped lattice, so the dopants form an ordered array, all of them substitutional, with no pairs, clusters or compensating defects. It doesn't show whether so much can be dissolved, or how much of it would be active in a real sample. In particular, one neutral dopant can't form a negative DX centre by taking another's electron.", "formula": "Ga59O90Ta", "nearest_dopants_apart_ang": 12.1, "vectors_ang": [[7.517, 7.599, -5.638], [7.517, -7.599, -5.638], [-10.868, 0.0, -5.646]]}, "structure": {"method": "r²SCAN in VASP 6.6.1 (our patched build), on a k-mesh of 3×3×3, through Γ, with our own optimiser. PBEsol first relaxed 12 starts with no symmetry in a cell of 60 atoms: the dopant on each of the 2 distinct sites, and on the best one or two, with its neighbours moved out or in, with a bond broken in either of two ways, and shaken. r²SCAN then relaxed the lowest few there, each with the symmetry that it nearly had, and the best once more with no symmetry and a bond stretched. That search was repeated in a cell of 30 atoms, where free electrons cost more, and its best form, if new, was tried too. The lowest, and up to five others that might be lower at this concentration, were then relaxed in this cell. A form with less symmetry is taken only if it's lower by about 0.03 eV. In r²SCAN, a dopant whose valence differs from the replaced atom's began with a moment, and unless one is given lost it, or was lower without it. A hybrid's own relaxation, which wasn't run, might trap a carrier that this leaves free.", "known_error": "The search can miss a lower form for a dopant with two or more spare electrons. ", "site": "Ga 4i, beside 6 O", "point_group": "m", "keeps_the_site's_symmetry": true, "dopant's_move_ang": 0.04, "bonds_ang": ["O 1.969", "O 2.009", "O 2.009", "O 2.041", "O 2.145", "O 2.145"], "moment_bohr_magnetons": 0.98, "the_replaced_atom's_bonds_ang": ["O 1.938", "O 1.945", "O 1.945", "O 2.012", "O 2.073", "O 2.073"], "atoms_near_the_dopant_ang": ["Ta 0.000 0.000 0.000", "O 1.945 0.000 0.304", "O -0.355 1.612 1.145", "O -0.355 -1.612 1.145", "O -1.922 0.000 -0.688", "O 0.155 -1.598 -1.422", "O 0.155 1.598 -1.422", "Ga -0.006 3.131 -0.054", "Ga -0.006 -3.131 -0.054", "Ga -1.761 -1.564 -2.158", "Ga -1.761 1.564 -2.158", "O 1.083 0.000 3.134", "Ga 0.093 1.543 2.948", "Ga 0.093 -1.543 2.948", "Ga -3.311 0.000 0.606", "Ga 2.961 -1.565 0.598", "Ga 2.961 1.565 0.598", "O 2.456 0.000 -2.425", "Ga 1.488 -1.533 -2.759", "Ga 1.488 1.533 -2.759", "O -1.372 0.000 -3.245", "O 1.905 3.046 0.306", "O 1.905 -3.046 0.306", "O -2.739 0.000 2.348", "O -1.915 3.044 -0.737", "O -1.915 -3.044 -0.737"], "other_forms": [{"energy_over_it_eV": 0.81, "site": "Ga 4i, beside 4 O", "point_group": "m", "keeps_the_site's_symmetry": true, "dopant's_move_ang": 0.42, "bonds_ang": ["O 1.872", "O 1.916", "O 1.986", "O 1.986"], "moment_bohr_magnetons": 0.98}]}, "lattice_strain": {"method": "r²SCAN in VASP 6.6.1 (our patched build): the doped cell's stress, less the undoped cell's and corrected for the plane waves' cutoff and the forces left on its atoms, over the host's stiffness. This is the strain that would free the cell, to first order, averaged over the dopant's orientations. It includes the free carriers' own effect. The bands below are at the undoped lattice, and the gap's further change is the undoped host's under this strain, in r²SCAN.", "known_error": "Against measured lattices, for 17 dopants in Si, Ge, diamond, GaAs, GaSb and two oxides, the median error in the strain over the dopants' density was 0.25 Å³, or 9%, with every sign right, which passed our check. In those oxides, Nb's in SrTiO₃ was 1% too large, and Sn's in In₂O₃ 37% too small. It has no layered host.", "mean_linear_strain_percent": 0.277, "by_axis_percent": {"along a": 0.236, "along b": 0.387, "normal to a and b": 0.207}, "linear_strain_over_the_dopants'_density_ang3": 4.36, "gap's_further_change_eV": -0.065}, "bands": {"method": "Each method is a self-consistent run in VASP 6.6.1 (our patched build) on the structure above, with a Gaussian smearing of 0.08 eV and no spin–orbit coupling. Our own script unfolds its orbitals by projecting them on the host's Bloch states. A doped cell's band edge is where most of the weight of the host's edge state has gone, so the dopant's own states may lie in the gap beyond it. Where the dopant splits degenerate states, an edge or valley is the mean of those that fold onto one k-point of the cell. Changes are from the same cell with no dopant, and an edge's own shift is against the mean potential at the cores of the host's atoms beyond the dopant's neighbours. A share on an atom is that of the weight within all the atoms' spheres. Carriers count as free where over half of their orbital (or 35%, if that gives a whole number of them) lies on the host's few states nearest the edge, or nearly all on its nearest dozen, and the edge itself holds some. Two filled orbitals that share one such state evenly count as one. The plane waves reach 430 eV, with the PAW files Ga_d_GW, O_GW and Ta_pv. The undoped host's Fermi surface for that many carriers comes from fine k-meshes of its primitive cell, in the same method, at 0 K, and gives the rigid bands' values. The unfolded band's shift and slope at one pair of k-points then give the values with the dopant, and those with the same carriers in a uniform background in its place. Those points lie away from the array's Bragg planes, on HSE06's surface for the nearest of 0.5, 1, 2 or 3 carriers in the cell. An ordered array also slows an orbital just by mixing in the host's states that it folds nearby, as a random alloy wouldn't. So the slope is divided by that which the same mixture of up to 14 of the nearest would have in the rigid bands. The Fermi level and the edges keep the array's repulsion between those states, except among nearly level ones, whose mean is taken. The optical mass is ne²/ε₀ωp², with ωp unscreened, so a measured plasma edge lies lower by about √ε∞. It has no enhancement by phonons. None of these functionals has the carriers' dynamical screening, which narrows a real doped crystal's gap, and only the hybrid has part of their exchange. The absorption edge is the lowest vertical transition that the carriers don't block, whether or not it's allowed, with no excitons or band tails. The band that holds no carriers is taken to shift as its edge does. The array folds host states near the conduction edge onto each other, and the dopant's self-consistent potential mixes them. The scattering potential is the root-mean-square matrix element between those that first become nearly level, about 0.92 eV from the edge and 0.56 Å⁻¹ apart, times the cell's volume. Where a second band is nearly level at the same wavevector, the mean includes the element with it too, which may be zero by symmetry. In the Born approximation the rate of scattering between them goes as its square. It isn't a mobility, and says nothing of scattering between other states. It's left out where the dopant mixes them strongly with further levels. Levels are from the doped cell's valence edge, and their ranges are over the k-points that were run. The dopant's own are the states with over a quarter of their weight on it, within the energies that were looked at.", "known_error": "The masses missed our check against measured plasma energies: for 10 pairs of host and dopant, HSE06's median error was 32%, and the meta-GGAs' 19 to 34%. In HSE06, Mo in In₂O₃ got no mass, and counts as a miss. P in Ge was within 1%, Sn in In₂O₃ about 10% too light, C in GaAs 45% too heavy, and Nb in SrTiO₃ 65% too light. Two labs' masses for Al in ZnO themselves differ by a factor of 1.8. The rise of the absorption edge, or of the Fermi level over the valence edge, missed our check: for 10 donors in oxides and GaN, HSE06's was always above the measured one, by a median of 0.24 eV, or 82%, and the meta-GGAs' by 0.23 to 0.29 eV. It had the right order in 39 of the 41 pairs of one lab's samples that differ by over 0.05 eV. The gap's narrowing by carriers missed our check: for Si in β-Ga₂O₃ and Zn in GaAs, HSE06 gave only about 12% of that inferred from measurements, and the meta-GGAs about 5%. Which of a dopant's carriers are bound, and its own levels, weren't checked against measurements, and one dopant in a cell can't be a mixture of charge states. Mo on 6.25% of In₂O₃'s In sites has no free electrons here in HSE06, though measured Mo-doped films have 2 to 5×10²⁰ cm⁻³. In our tests on F in ZnO and Al in Si, a cutoff of 620 eV with finer grids moved the meta-GGAs' change of gap, Fermi level and mass by at most 1%. For Al in 54 atoms of Si, a finer k-mesh moved HSE06's by 3%, 1% and under 1%. The array's shape matters. For 147 dopants in two shapes of cell, scaled to one concentration, r²SCAN's change of gap differed by a median of 0.012 eV (28% of it), and for one in ten by over 0.04 eV, or more than its own size. Between two shapes of cell, for 120 donors and acceptors in r²SCAN, the dopant's effect on the Fermi level differed by a median of 0.006 eV (2% of its depth), and for one in ten by over 0.04 eV (9%). Its effect on the mass differed by under 4% of the mass for nine in ten. ", "r²SCAN, a meta-GGA": {"k_mesh": "3×3×3, through Γ", "spin": "It was started with a moment, and the array's moments are all parallel. An edge's level is the two spins' mean.", "outcome": "Each dopant gives 1 free electron to the host's conduction band, or 6.3×10²⁰ cm⁻³.", "moment_bohr_magnetons": {"cell": 0.98, "in_the_dopant's_sphere": 0.71, "in_its_neighbours'": 0.0}, "undoped_gap_eV": 2.964, "gap_change_eV": 0.031, "conduction_edge": {"shift_eV": 0.0, "weight_kept_percent": 94, "on_the_dopant_percent": 2.9, "minority_spin_over_majority_eV": 0.027}, "valence_edge": {"shift_eV": -0.031, "weight_kept_percent": 97, "on_the_dopant_percent": 0.0, "minority_spin_over_majority_eV": 0.002}, "free_electrons": {"with_the_dopant": {"fermi_level_above_the_conduction_edge_eV": 0.839, "fermi_level_above_the_valence_edge_eV": 3.834, "absorption_edge's_rise_eV": 0.87, "optical_mass_in_electron_masses": 0.401, "unscreened_plasma_energy_eV": 1.48}, "undoped_in_a_uniform_background": {"gap_change_eV": -0.008, "fermi_level_above_the_conduction_edge_eV": 0.84, "absorption_edge's_rise_eV": 0.834, "optical_mass_in_electron_masses": 0.389, "unscreened_plasma_energy_eV": 1.5}, "undoped_with_rigid_bands": {"fermi_level_above_the_conduction_edge_eV": 0.838, "absorption_edge's_rise_eV": 0.839, "optical_mass_in_electron_masses": 0.39, "optical_mass_by_axis": {"along a": 0.397, "along b": 0.39, "normal to a and b": 0.381}, "unscreened_plasma_energy_eV": 1.5, "states_at_the_fermi_level_per_eV_cm3": 1.4e+21}, "rigid_bands'_change_with_spin_orbit_coupling": {"fermi_level's_depth_eV": 0.0, "optical_mass_percent": 0}}, "band_at_the_fermi_surface": {"slope_over_the_undoped_band's": 0.97, "with_only_the_seven_nearest_put_down_to_the_array": 0.97, "with_the_array's_own_slowing": 0.97, "weight_kept_percent": 97, "on_the_dopant_percent": 1.7, "mostly_in_its_shell": "d", "on_the_replaced_atom_when_undoped_percent": 0.9}, "scattering_potential_for_electrons_eV_ang3": 7.0, "dopant's_own_levels": [{"shell": "d", "lies": "in the conduction band", "spin": "majority", "mean_eV": 3.32, "range_eV": [3.29, 3.36], "filled_percent": 100, "on_the_dopant_percent": 73}, {"shell": "d", "lies": "in the conduction band", "spin": "majority", "mean_eV": 4.62, "range_eV": [4.53, 4.75], "filled_percent": 0, "on_the_dopant_percent": 67}, {"shell": "d", "lies": "in the conduction band", "spin": "minority", "mean_eV": 5.09, "range_eV": [4.87, 5.39], "filled_percent": 0, "on_the_dopant_percent": 61}], "energies_looked_at_eV": [-1.2, 6.5]}, "TASK, a meta-GGA made for band gaps": {"k_mesh": "3×3×3, through Γ", "spin": "It was started with a moment, and the array's moments are all parallel. An edge's level is the two spins' mean.", "outcome": "Each dopant gives 1 free electron to the host's conduction band, or 6.3×10²⁰ cm⁻³.", "moment_bohr_magnetons": {"cell": 1.0, "in_the_dopant's_sphere": 0.78, "in_its_neighbours'": -0.07}, "undoped_gap_eV": 4.06, "gap_change_eV": 0.035, "conduction_edge": {"shift_eV": 0.002, "weight_kept_percent": 95, "on_the_dopant_percent": 2.2, "minority_spin_over_majority_eV": -0.006}, "valence_edge": {"shift_eV": -0.032, "weight_kept_percent": 97, "on_the_dopant_percent": 0.0, "minority_spin_over_majority_eV": 0.0}, "free_electrons": {"with_the_dopant": {"fermi_level_above_the_conduction_edge_eV": 0.752, "fermi_level_above_the_valence_edge_eV": 4.847, "absorption_edge's_rise_eV": 0.789, "optical_mass_in_electron_masses": 0.421, "unscreened_plasma_energy_eV": 1.44}, "undoped_in_a_uniform_background": {"gap_change_eV": -0.024, "fermi_level_above_the_conduction_edge_eV": 0.776, "absorption_edge's_rise_eV": 0.755, "optical_mass_in_electron_masses": 0.405, "unscreened_plasma_energy_eV": 1.47}, "undoped_with_rigid_bands": {"fermi_level_above_the_conduction_edge_eV": 0.773, "absorption_edge's_rise_eV": 0.775, "optical_mass_in_electron_masses": 0.406, "optical_mass_by_axis": {"along a": 0.42, "along b": 0.403, "normal to a and b": 0.395}, "unscreened_plasma_energy_eV": 1.47, "states_at_the_fermi_level_per_eV_cm3": 1.4e+21}}, "band_at_the_fermi_surface": {"slope_over_the_undoped_band's": 0.96, "with_only_the_seven_nearest_put_down_to_the_array": 0.96, "with_the_array's_own_slowing": 0.96, "weight_kept_percent": 96, "on_the_dopant_percent": 2.5, "mostly_in_its_shell": "d", "on_the_replaced_atom_when_undoped_percent": 0.9}, "scattering_potential_for_electrons_eV_ang3": 7.0, "impurity_bands_in_the_gap": [{"spin": "majority", "mean_eV": 3.6, "range_eV": [3.59, 3.61], "filled_percent": 100, "on_the_dopant_percent": 78, "on_its_neighbours_percent": 10, "can_hold_electrons": 1}], "dopant's_own_levels": [{"shell": "d", "lies": "in the gap", "spin": "majority", "mean_eV": 3.6, "range_eV": [3.59, 3.6], "filled_percent": 100, "on_the_dopant_percent": 78}, {"shell": "d", "lies": "in the conduction band", "spin": "majority", "mean_eV": 5.14, "range_eV": [5.11, 5.16], "filled_percent": 0, "on_the_dopant_percent": 76}, {"shell": "d", "lies": "in the conduction band", "spin": "minority", "mean_eV": 6.03, "range_eV": [5.69, 6.4], "filled_percent": 0, "on_the_dopant_percent": 62}], "energies_looked_at_eV": [-1.2, 7.6]}, "LAK, a meta-GGA made for gaps and bonding": {"k_mesh": "3×3×3, through Γ", "spin": "It was started with a moment, and the array's moments are all parallel. An edge's level is the two spins' mean.", "outcome": "Each dopant gives 1 free electron to the host's conduction band, or 6.3×10²⁰ cm⁻³.", "moment_bohr_magnetons": {"cell": 0.99, "in_the_dopant's_sphere": 0.72, "in_its_neighbours'": 0.01}, "undoped_gap_eV": 3.245, "gap_change_eV": 0.0, "conduction_edge": {"shift_eV": -0.032, "weight_kept_percent": 52, "on_the_dopant_percent": 21.0, "split_in_the_majority_spin_between": [{"shift_eV": -0.081, "weight_percent": 52}, {"shift_eV": 0.106, "weight_percent": 47}], "minority_spin_over_majority_eV": 0.098}, "valence_edge": {"shift_eV": -0.032, "weight_kept_percent": 97, "on_the_dopant_percent": 0.0, "minority_spin_over_majority_eV": 0.0}, "free_electrons": {"with_the_dopant": {"fermi_level_above_the_conduction_edge_eV": 0.855, "fermi_level_above_the_valence_edge_eV": 4.1, "absorption_edge's_rise_eV": 0.855, "optical_mass_in_electron_masses": 0.402, "unscreened_plasma_energy_eV": 1.48}, "undoped_in_a_uniform_background": {"gap_change_eV": -0.003, "fermi_level_above_the_conduction_edge_eV": 0.82, "absorption_edge's_rise_eV": 0.818, "optical_mass_in_electron_masses": 0.392, "unscreened_plasma_energy_eV": 1.49}, "undoped_with_rigid_bands": {"fermi_level_above_the_conduction_edge_eV": 0.82, "absorption_edge's_rise_eV": 0.82, "optical_mass_in_electron_masses": 0.393, "optical_mass_by_axis": {"along a": 0.4, "along b": 0.393, "normal to a and b": 0.385}, "unscreened_plasma_energy_eV": 1.49, "states_at_the_fermi_level_per_eV_cm3": 1.4e+21}}, "band_at_the_fermi_surface": {"slope_over_the_undoped_band's": 0.98, "with_only_the_seven_nearest_put_down_to_the_array": 0.98, "with_the_array's_own_slowing": 0.97, "weight_kept_percent": 98, "on_the_dopant_percent": 1.2, "mostly_in_its_shell": "d", "on_the_replaced_atom_when_undoped_percent": 0.9}, "scattering_potential_for_electrons_eV_ang3": 5.0, "dopant's_own_levels": [{"shell": "d", "lies": "in the conduction band", "spin": "majority", "mean_eV": 3.28, "range_eV": [3.2, 3.38], "filled_percent": 100, "on_the_dopant_percent": 76}, {"shell": "d", "lies": "in the conduction band", "spin": "majority", "mean_eV": 4.86, "range_eV": [4.78, 5.0], "filled_percent": 0, "on_the_dopant_percent": 68}, {"shell": "d", "lies": "in the conduction band", "spin": "minority", "mean_eV": 5.4, "range_eV": [5.17, 5.73], "filled_percent": 0, "on_the_dopant_percent": 61}], "energies_looked_at_eV": [-1.2, 6.7]}, "no_result": {"HSE06": "It wasn't run in this cell."}, "agreement": "The methods agree on the number of free carriers. At the undoped lattice the gap widens in r²SCAN and TASK, and changes by no more than 0.01 eV in LAK. Against the rigid bands', the optical mass changes by no more than 8% in r²SCAN, TASK and LAK."}, "run_times": ["PBEsol relaxation of a doped cell in VASP, 24 runs (30 to 60 atoms): 61 to 1,608 s each on 8 vCPUs (AMD EPYC, Intel Xeon).", "r²SCAN relaxation of a doped cell in VASP, 19 runs (30 to 150 atoms): 833 to 17,752 s each on 32 vCPUs (AMD EPYC, Intel Xeon).", "r²SCAN bands of the doped cell in VASP (150 atoms): 4,454 s on 32 vCPUs (AMD EPYC).", "r²SCAN bands of the undoped cell in VASP (150 atoms): 3,555 s on 32 vCPUs (AMD EPYC).", "r²SCAN bands of the undoped cell with carriers in a uniform background in VASP (150 atoms): 3,243 s on 32 vCPUs (AMD EPYC).", "TASK bands of the doped cell in VASP (150 atoms): 4,886 s on 32 vCPUs (AMD EPYC).", "TASK bands of the undoped cell in VASP (150 atoms): 3,076 s on 32 vCPUs (Intel Xeon).", "TASK bands of the undoped cell with carriers in a uniform background in VASP (150 atoms): 4,415 s on 32 vCPUs (AMD EPYC).", "LAK bands of the doped cell in VASP (150 atoms): 6,885 s on 32 vCPUs (Intel Xeon).", "LAK bands of the undoped cell in VASP (150 atoms): 3,774 s on 32 vCPUs (AMD EPYC).", "LAK bands of the undoped cell with carriers in a uniform background in VASP (150 atoms): 4,070 s on 32 vCPUs (AMD EPYC).", "r²SCAN stress of the doped cell in VASP (150 atoms): 8,542 s on 32 vCPUs (AMD EPYC).", "r²SCAN stress of the undoped cell in VASP (150 atoms): 4,655 s on 32 vCPUs (AMD EPYC)."]}